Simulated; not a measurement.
{"formula": "Sr2Ir4Ga3Ge", "space_group": "P-4m2", "property": "orbital make-up of the electronic states", "method": {"name": "r²SCAN, with Löwdin's projections of the states", "program": "our DFT code", "known_error": "In our tests on 61 crystals, our DFT code and VASP agreed within 0.05 eV on a centre and 1 point on a share nine times in ten, but another choice of orbitals often changes a share by 10 to 60% of itself, and typically moves a centre by 0.1 eV, or by 0.3 for an early metal's d and 0.7 for a metal's p."}, "notes": ["Our DFT code projects the states on free atoms' orbitals, made orthogonal by Löwdin's method, and our own script averages over energy, so counts and shares are approximate.", "A shell's centre is the mean energy of the middle 80% of its filled states, over all its element's atoms, and its marks are the means around their 10% and 90% points. Its count includes its share of the bonds, so a formally empty shell has one too.", "Energies are from the Fermi level, and states are counted down to −12 eV, or −17 for Ga 4s, Ga 4p, Ge 4s and Ge 4p. A shell may have gaps between its marks, so its centre is a mean and needn't be a level. Weight in a distant band can pull a mark far out, and the centre too.", "Densities of states are of both spins, and are converged to about 5%, except beside narrow peaks and in dips. Those at the Fermi level are averaged over about 0.1 eV, so beside a steep edge they take in its tail.", "The rest of the states lies in shells that aren't named, such as most elements' outer s, or in no orbital, as between the atoms. Most metals' empty p shells aren't projected on, so their neighbours' counts and shares take in part of that weight.", "The empty d shell of Sr is projected on for the shares, and not for the counts.", "The d shell of Sr is wide enough to take in part of the neighbours' states, so its weight at the Fermi level can be too high.", "These states are calculated without spin–orbit coupling, which would split Ir 5d."], "values": {"filled_shells": {"Ir 5d": {"electrons_per_atom": 8.2, "centre_eV": -2.46, "lower_mark_eV": -4.6, "upper_mark_eV": -1.1}, "Ga 4s": {"electrons_per_atom": 1.3, "centre_eV": -6.94, "lower_mark_eV": -8.5, "upper_mark_eV": -2.6}, "Ga 4p": {"electrons_per_atom": 2.2, "centre_eV": -3.26, "lower_mark_eV": -6.0, "upper_mark_eV": -0.8}, "Ge 4s": {"electrons_per_atom": 1.4, "centre_eV": -9.2, "lower_mark_eV": -10.7, "upper_mark_eV": -3.5}, "Ge 4p": {"electrons_per_atom": 2.7, "centre_eV": -3.97, "lower_mark_eV": -6.8, "upper_mark_eV": -0.9}}, "states_at_the_fermi_level_per_eV_per_atom": 0.45, "mean_states_per_eV_per_atom_in_ranges_from_the_fermi_level": {"−1.5 to 0 eV": 0.63, "−0.3 to 0 eV": 0.41, "0 to 0.3 eV": 0.44, "0 to 1.5 eV": 0.4}, "shares_at_the_fermi_level_percent": {"Ir 5d": 40, "Ga 4p": 24, "Sr 4d": 13, "Ge 4p": 9, "Ga 4s": 4, "Ge 4s": 1, "the rest": 8}, "states_at_the_fermi_level_per_eV_per_atom_of_its_element": {"Sr 4d": 0.29, "Ir 5d": 0.45, "Ga 4s": 0.063, "Ga 4p": 0.36, "Ge 4s": 0.048, "Ge 4p": 0.4}}, "structure": {"cell": {"a": 4.353, "c": 10.053}, "sites": [["Sr", "2g", 0, 0.5, 0.2403], ["Ir", "1a", 0, 0, 0], ["Ir", "1b", 0.5, 0.5, 0], ["Ir", "2g", 0, 0.5, 0.6217], ["Ga", "1c", 0.5, 0.5, 0.5], ["Ga", "2g", 0, 0.5, 0.8769], ["Ge", "1d", 0, 0, 0.5]], "relaxed_in": "r²SCAN", "starting_structure": "a calculated one from the Alexandria database"}, "ground_state": {"method": "r²SCAN", "program": "our DFT code", "energy_above_hull_meV_per_atom": 65, "magnetic_order": "none"}, "notes_on_the_results": {"notes": ["Within 1.5 eV of the Fermi level the density of states, per eV and atom and averaged over about 0.1 eV, is highest (1.11) at −1.40 eV. Within 1.5 eV of the Fermi level it is lowest (0.35) at +1.40 eV."]}, "run_times": {"this_property": ["Our DFT code, r²SCAN single point with density of states, 2 runs (10 atoms, 256 k-points, 1,575-point k-mesh for the density of states): 29 to 33 s each on 16 vCPUs (AMD EPYC).", "Of these, the runs added for the analysis of the shells (methods run: r²SCAN) used 7.7 vCPU-minutes.", "Of these, the runs added for the analysis of the Fermi level (methods run: r²SCAN) used 8.8 vCPU-minutes.", "A calculation may also rest on runs that weren't added for it."]}}